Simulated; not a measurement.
{"formula": "CsNiFe2Cl8", "space_group": "C2/m", "property": "orbital make-up of the electronic states", "method": {"name": "r²SCAN+U+rVV10 (U = 2.4 eV on Ni and 2.5 eV on Fe), with Löwdin's projections of the states", "program": "our DFT code", "known_error": "In our tests on eleven compounds of Cr to Ni, VASP's U, which acts on other orbitals than our DFT code's, gave the d states 1 to 9 points more of the valence edge, in one made the lowest empty state another band's, and moved the d states' centre up by up to 0.4 eV and the anion's p down by up to 0.6 in the five where those were compared, while another choice of orbitals often changes a share by 10 to 60% of itself."}, "notes": ["Our DFT code projects the states on free atoms' orbitals, made orthogonal by Löwdin's method, and our own script averages over energy, so counts and shares are approximate.", "A shell's centre is the mean energy of the middle 80% of its filled states, over all its element's atoms, and its marks are the means around their 10% and 90% points. Its count includes its share of the bonds, so a formally empty shell has one too.", "Energies are from the Fermi level, and states are counted down to −12 eV, or −17 for Cs 5p and Cl 3p. A shell may have gaps between its marks, so its centre is a mean and needn't be a level. Weight in a distant band can pull a mark far out, and the centre too.", "The U lowers the filled states of the shell that it acts on and raises the empty ones, so these figures depend on its size.", "Densities of states are of both spins, and are converged to about 5%, except beside narrow peaks and in dips. Those at the Fermi level are averaged over about 0.1 eV, so beside a steep edge they take in its tail.", "The empty d shell of Cs isn't projected on, though those of Ca, Sr and Ba are. So the other atoms' figures take in part of that weight, and can read up to about a fifth higher than they would beside one of those three.", "The rest of the states lies in shells that aren't named, such as most elements' outer s, or in no orbital, as between the atoms. Most metals' empty p shells aren't projected on, so their neighbours' counts and shares take in part of that weight.", "These states are calculated without spin–orbit coupling, which would split Cs 5p.", "The remaining notes are on the crystal's structure and ground state.", "r²SCAN+U+rVV10 can choose the wrong magnetic order, or give one to a crystal that really has none."], "caution": "The crystal's structure or ground state is in some doubt; see the notes after the results.", "structure": {"cell": {"a": 10.187, "b": 6.896, "c": 9.365, "beta": 101.57}, "sites": [["Cs", "2a", 0, 0, 0], ["Ni", "2c", 0, 0, 0.5], ["Fe", "4i", 0.3949, 0, 0.6955], ["Cl", "4i", 0.2322, 0, 0.4916], ["Cl", "4i", 0.327, 0, 0.9067], ["Cl", "8j", 0.0374, 0.2454, 0.6882]], "relaxed_in": "r²SCAN+U+rVV10 (U = 2.4 eV on Ni and 2.5 eV on Fe)", "starting_structure": "a calculated one from the Alexandria database"}, "values": {"filled_shells": {"Cs 5p": {"electrons_per_atom": 6.0, "centre_eV": -7.41, "lower_mark_eV": -7.5, "upper_mark_eV": -7.1}, "Ni 3d": {"electrons_per_atom": 8.3, "centre_eV": -4.46, "lower_mark_eV": -6.4, "upper_mark_eV": -2.7}, "Fe 3d": {"electrons_per_atom": 6.0, "centre_eV": -5.49, "lower_mark_eV": -6.7, "upper_mark_eV": -1.6}, "Cl 3p": {"electrons_per_atom": 5.6, "centre_eV": -3.07, "lower_mark_eV": -5.3, "upper_mark_eV": -1.8}}, "states_at_the_fermi_level_per_eV_per_atom": 0.66, "mean_states_per_eV_per_atom_in_ranges_from_the_fermi_level": {"−1.5 to 0 eV": 0.093, "−0.3 to 0 eV": 0.29, "0 to 0.3 eV": 0.27, "0 to 1.5 eV": 0.054}, "shares_at_the_fermi_level_percent": {"Fe 3d": 77, "Cl 3p": 22, "the rest": 1}, "states_at_the_fermi_level_per_eV_per_atom_of_its_element": {"Ni 3d": 0.031, "Fe 3d": 3.03, "Cl 3p": 0.22}}, "ground_state": {"method": "r²SCAN+U+rVV10", "program": "our DFT code", "energy_above_hull_meV_per_atom": 99, "magnetic_order": "ferrimagnetic", "kind_of_order_is_decided_in_this_method": false}, "notes_on_the_results": {"notes": ["Within 1.5 eV of the Fermi level the density of states, per eV and atom and averaged over about 0.1 eV, is highest (0.66) at the Fermi level. It stays above half of that from −0.13 to +0.13 eV. Unaveraged, it is under 0.002, as in a gap or a very light band, from about +0.17 to +1.57 eV.", "The remaining notes are on the crystal's structure and ground state.", "The magnetic order is undecided, since the lowest states are too close to rank with confidence.", "The electrons with a U may settle in several states, and this is the lowest that a search found in this cell.", "The ground state's Fermi level lies about 0.1 eV above a gap of about 1.2 eV, with 1 electron between them for every 12 atoms, and about 0.1 eV below a gap of about 1.5 eV, with 1 hole between them for every 12 atoms.", "The crystal comes out as a metal with its U, which suits insulators: a U favours moments, and an order of charges or orbitals that would open a gap can be missed."]}, "run_times": {"this_property": ["Our DFT code, r²SCAN+U+rVV10 single point with density of states (12 atoms, 144 k-points, 1,008-point k-mesh for the density of states, spin-polarised): 1.7 min on 16 vCPUs (Intel Xeon)."]}}